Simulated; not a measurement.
{"formula": "K2Hf(OH)6", "space_group": "R-3", "property": "relaxed structure and formation energy", "method": {"name": "r²SCAN+rVV10", "program": "dft", "known_error": "On layered crystals in our tests, it missed measured formation enthalpies by 0.08 eV per atom and volumes by 1.9% on average. Its competing phases and elements may have used any of our builds. Put on one zero, their energies agreed within 0.13 meV per atom in nine of ten, but about one magnetic run in fifty ended in another state."}, "notes": ["DFT took every step of the relaxation. No distortion of lower symmetry was looked for, except any that an order of spins or orbitals brings, so the crystal may be unstable against one.", "The values with spin–orbit coupling rest on a further run, with no atom moved. All the others leave it out.", "The hull is built from a list of measured and predicted phases of these elements, in the same method. Most of those were relaxed by a learned potential and then loosely by DFT, which in a few left the potential's cell as it was.", "In our tests the cohesive energies of 22 transition metals missed by 0.4 eV per atom on average, and a compound carries its elements' errors in proportion.", "The formation energy leaves out zero-point energy, which matters with so much hydrogen.", "The formation energy is relative to bcc K, hcp Hf, O₂ molecules and H₂ molecules.", "Our list of phases has no other structure of this formula, so none was compared.", "The gap in r²SCAN+rVV10 is typically 20 to 30% too narrow, by our tests."], "caution": "Some of these results are doubtful; see the notes after them.", "structure": {"cell": {"a": 6.822, "c": 11.673}, "sites": [["K", "6c", 0, 0, 0.3038], ["Hf", "3a", 0, 0, 0], ["O", "18f", 0.1167, 0.2857, 0.1026], ["H", "18f", 0.0444, 0.3519, 0.1496]], "relaxed_in": "r²SCAN+rVV10", "before_relaxation": {"source": "a calculated one from the Open Quantum Materials Database", "space_group": "R-3", "cell": {"a": 6.402, "c": 13.64}, "sites": [["K", "6c", 0, 0, 0.3322], ["Hf", "3a", 0, 0, 0], ["O", "18f", 0.0084, 0.2717, 0.086], ["H", "18f", 0.0035, 0.2819, 0.157]]}}, "values": {"formation_energy_eV_per_atom": -1.837, "energy_above_hull_meV_per_atom": 6, "cohesive_energy_eV_per_atom": 4.48, "band_gap_eV": 5.7, "gap_is_direct": false, "least_direct_gap_eV": 5.83, "density_g_per_cm3": 3.8, "volume_Å3_per_atom": 10.46, "magnetic_order": "none", "formation_energy_with_spin_orbit_eV_per_atom": -1.836, "band_gap_with_spin_orbit_eV": 5.7, "least_direct_gap_with_spin_orbit_eV": 5.82, "dimensions_of_bonding": 3, "is_polar": false, "nearest_neighbours_Å": {"O–H": 0.99, "Hf–O": 2.08, "K–O": 2.73}, "neighbours": {"K": "9 O (3 at 2.73, 3 at 2.90 and 3 at 3.35 Å) [6 more O at 3.70 to 3.79 Å]", "Hf": "6 O at 2.08 Å [HfO₆ octahedron]", "O": "1 H at 0.99 Å, 1 Hf at 2.08 Å and 3 K (1 at 2.73, 1 at 2.90 and 1 at 3.35 Å)", "H": "1 O at 0.99 Å, facing 1 O at 1.73 Å (O–H···O 172°)"}, "shortest_distances_of_other_pairs_Å": {"K–Hf": 3.55, "K–K": 4.0}, "lowest_mixture_of_other_formulas": [{"formula": "KOH·H2O", "space_group": "P2_1/c", "share_of_atoms": 0.8, "formation_energy_eV_per_atom": -1.337, "structure_is_from": "the Materials Project"}, {"formula": "HfO2", "space_group": "P2_1/c", "share_of_atoms": 0.2, "formation_energy_eV_per_atom": -3.864, "structure_is_from": "the Materials Project"}], "energy_above_that_mixture_meV_per_atom": 6}, "notes_on_the_results": {"notes": ["The crystal's relaxation moved far from the starting structure.", "The crystal's strongest bonds, judged by their lengths, formed layers before its relaxation, and now form a three-dimensional network. A bond that joins them, K–O, has shortened from 3.77 to 2.90 Å.", "Started from a learned potential's guess instead, DFT relaxes the crystal into another form, which isn't clearly lower.", "No moments survive from a start with parallel spins.", "The band gap is indirect, from a point near k = (0.6, −0.1, 0.25) to Γ. The least direct gap lies at Γ. Here k is in the reciprocal axes of the conventional cell."]}, "run_times": {"relaxation_and_ground_state": ["The learned potential PET-MAD, first guess at the structure, which DFT may not use (15 atoms): 12 s on 4 vCPUs (AMD EPYC).", "r²SCAN+rVV10 single point, 3 runs (15 atoms): from 6 s (50 k-points) to 14 s (4×4×4 k-mesh, spin-polarised) on 4 vCPUs (Intel Xeon), summing to 33 s.", "r²SCAN+rVV10 single point (15 atoms, 7×7×7 k-mesh): 5 s on 16 vCPUs (AMD EPYC).", "r²SCAN+rVV10 relaxation, 5 runs (15 atoms): from 6 s (50 k-points, 6 steps) to 16 s (50 k-points, 13 steps) on 16 vCPUs (Intel Xeon), summing to 51 s.", "r²SCAN+rVV10 relaxation (15 atoms, 50 k-points, 2 steps): 9 s on 4 vCPUs (Intel Xeon).", "r²SCAN+rVV10 single point with band energies (15 atoms, 4×4×4 k-mesh, bands at 71 k-points): 3 s on 16 vCPUs (AMD EPYC).", "r²SCAN+rVV10 single point with band energies (15 atoms, 4×4×4 k-mesh, bands at 22 k-points): 14 s on 4 vCPUs (Intel Xeon).", "r²SCAN+rVV10+SOC single point with band energies (15 atoms, 50 k-points, bands at 11 k-points): 8 s on 16 vCPUs (Intel Xeon).", "Together these used 22 vCPU-minutes."]}}